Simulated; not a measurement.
{"step": "cyclo[CH2CH2CH2CH2CH2]* → cyclo[CH2CH2CH2CH2CH]* + H*", "face": "Mo(321)", "about": "Part of a network of reactions for the thermal atomic layer deposition of Mo on itself. The slab was cut from the crystal at rev-vdW-DF2's lattice (a = 3.149 Å), and is 8.2 Å thick, with its lowest 45% of atoms held. It has narrow (110) terraces, between close-packed steps. In rev-vdW-DF2's tests of this slab with Cl, CO and an adatom, a finer k-mesh than the energies' moved an energy of adsorption by up to 0.02 eV (0.9%), a wider cell (where the site was the same) by 0.010 eV (0.5%), and more held layers by 0.007 eV (0.4%), where the percentages are of those energies' mean size.", "method": "Plane-wave PAW DFT in our DFT code. rev-vdW-DF2 made the structures and vibrations, from starts that learned potentials proposed, and r²SCAN+rVV10, optB88-vdW and RPBE are single points on those structures. optB88-vdW is close kin to rev-vdW-DF2, so their agreement shows little, and RPBE has no dispersion, so it binds large fragments too weakly. A star marks what is adsorbed. Each fragment is alone in its cell on a clean face, where a film that grows is crowded and rough. Energies are electronic, with no zero-point energy unless they say so. The slab is Mo66, with its lowest 30 atoms held, in a cell of 1.11 nm² by 27.5 Å, with a dipole correction. Its k-mesh is 2×2 shifted for structures and 3×3 for energies, which are extrapolated from a Gaussian smearing of 0.2 eV. Each energy had a search for lower electronic states. rev-vdW-DF2's also tested for a magnet, and the other methods have spin only where it found one. Wavenumbers are with the slab held still, so by the reduced mass the stretch of a bond to one of its atoms is too low, by up to about half where that atom is much the lighter. Reactants and products are each at their lowest found, and apart, from runs that aren't among those timed here. Free molecules and solids were relaxed in rev-vdW-DF2 too, in cells and meshes of their own, and each method has one cutoff for them and the slab. Atoms count as bonded within 1.22 times the sum of their covalent radii plus 0.1 Å, and hollows of different stacking aren't told apart.", "search": "The learned potential PET-MAD began 18 scans and 40 guesses with the bonds half made, and refined the lowest, which it also tried at 24 other places. Another learned potential climbed from 32 copies of the lowest tops. DFT tried 4 of the lowest paths, and a lower one may exist. Moves between sites and conformers are taken to be faster than the step. One calculator jumped between all these structures, which is the likely cause of any warning on its trajectory's energy.", "known_errors": ["Against 15 barriers of small molecules on Ru, Rh, Ir and NiAl, derived from measurements (three are those of functionals that match molecular beams, one of them RPBE), the mean absolute error was 0.41 eV (46% of the mean size) in rev-vdW-DF2, 0.50 (55%) in r²SCAN+rVV10, 0.35 (39%) in optB88-vdW and 0.16 (18%) in RPBE. On average rev-vdW-DF2 put the 7 from the gas 0.56 eV (77%) too low, the 5 splittings on the surface 0.29 eV (31%) too low and the 3 recombinations 0.28 eV (22%) too high. In rev-vdW-DF2, 29 differences between them of over 0.2 eV (0.87 on average) were 58% off, and 86% had the right sign. So rev-vdW-DF2 missed our pass mark (0.2 eV and 25%, with differences under 50% off and 85% right in sign). RPBE met it. Trends between faces are barely tested. No measured case had a halogen, a precursor or a large ligand, or was on Mo or a silicide.", "A random 162 steps were searched again on PET-MAD alone, about three times as hard and from another seed. In rev-vdW-DF2 its top was over 0.1 eV lower (about 14% of a typical barrier) in 24, and that much higher in 11. Only 10 of the lower ones were converged saddles that lead to the products, and those were at most 0.5 eV lower.", "As a test of the program alone, VASP made r²SCAN+rVV10 single points on the same structures for 1099 steps of smaller fragments without spin. Its barriers differed from our DFT code's by a mean 0.004 eV (0.6% of their mean size), and by at most 0.03."], "outcome": "The top is a saddle that was converged on DFT's forces, with a negative curvature along its mode. DFT relaxations from its two sides gave the structures before and after it. Those could stop at 0.05 eV/Å, so either may be a shelf and no true minimum.", "top_above_the_reactants_eV": {"rev-vdW-DF2": 0.35, "r²SCAN+rVV10": 0.34, "optB88-vdW": 0.45, "RPBE": 0.58, "range": "0.24 eV, 56% of their mean size (0.11 eV without RPBE)"}, "top_above_the_free_molecule_eV": {"rev-vdW-DF2": -0.3, "r²SCAN+rVV10": -0.5, "optB88-vdW": -0.22, "RPBE": 0.77, "range": "1.27 eV, 284% of their mean size (0.28 eV without RPBE)", "signs": "differ, but only by RPBE's"}, "reaction_energy_eV": {"rev-vdW-DF2": -1.01, "r²SCAN+rVV10": -1.13, "optB88-vdW": -0.97, "RPBE": -0.86, "range": "0.27 eV, 27% of their mean size (0.16 eV without RPBE)", "signs": "agree"}, "rates": {"about": "By transition-state theory, at kT/h over the highest in free energy of the top and the two sides, with no tunnelling, diffusion or count of equivalent paths. Where two fragments meet, a constant is per site, and is to be multiplied by both coverages. The adsorbate's atoms vibrate harmonically on a rigid slab, with imaginary modes and those under 50 cm⁻¹ raised to that, which understates the entropy of what is loosely bound.", "°C": [200, 300, 400], "forward": {"rev-vdW-DF2_zero_point_change_to_the_top_eV": -0.19, "rev-vdW-DF2_prefactor_over_the_top_at_300_°C_per_s": "2.4e+12", "log10_rate_constant_per_s": {"rev-vdW-DF2": [10.6, 11.0, 11.2], "r²SCAN+rVV10": [10.7, 11.0, 11.3], "optB88-vdW": [9.6, 10.1, 10.5], "RPBE": [8.2, 8.9, 9.5], "range": [2.5, 2.1, 1.8], "range_without_RPBE": [1.1, 0.9, 0.8]}}, "backward": {"rev-vdW-DF2_zero_point_change_to_the_top_eV": -0.02, "rev-vdW-DF2_prefactor_over_the_top_at_300_°C_per_s": "7.8e+12", "log10_rate_constant_per_s": {"rev-vdW-DF2": [-1.5, 1.1, 2.9], "r²SCAN+rVV10": [-2.7, 0.1, 2.0], "optB88-vdW": [-2.0, 0.6, 2.5], "RPBE": [-2.3, 0.4, 2.3], "range": [1.2, 1.0, 0.9], "range_without_RPBE": [1.2, 1.0, 0.9]}}, "from_the_gas": {"about": "Of an ideal gas that is trapped at every collision, and then either leaves or takes this step, on 15 sites a nm².", "collisions_per_site_and_s_at_10_Pa": [9600.0, 8800.0, 8100.0], "log10_chance_per_collision": {"rev-vdW-DF2": [-0.2, -0.5, -0.9], "r²SCAN+rVV10": [0.0, 0.0, -0.1], "optB88-vdW": [-0.6, -1.1, -1.5], "RPBE": [-11.1, -9.8, -8.9], "range": [11.1, 9.8, 8.8], "range_without_RPBE": [0.6, 1.1, 1.4]}}}, "in_rev-vdW-DF2": {"apart": {"cyclo[CH2CH2CH2CH2CH2]*": "C to 1 Mo (×2); H to 1 Mo", "cyclo[CH2CH2CH2CH2CH]*": "C to 2 Mo; C to 1 Mo; H to 1 Mo", "H*": "H to 2 Mo"}, "along_the_path": {"before": {"eV_against_the_top_on_the_structures_mesh": -0.31, "parting_C4–H5_Å": 1.11, "bonded": "H to 1 Mo"}, "top": {"eV_against_the_top_on_the_structures_mesh": 0.0, "parting_C4–H5_Å": 1.42, "bonded": "C to 1 Mo; H to 1 Mo; C to 2 Mo; H to 2 Mo"}, "after": {"eV_against_the_top_on_the_structures_mesh": -1.13, "parting_C4–H5_Å": 3.51, "bonded": "C to 1 Mo; H to 1 Mo; C to 2 Mo; H to 3 Mo"}}, "at_the_top": {"bonds_to_the_slab_Å": {"C1–Mo(s)": [2.48], "H3–Mo(s)": [1.96], "C4–Mo(s)": [2.38, 2.66], "H5–Mo(s)": [1.88, 2.14]}, "own_bonds_Å": {"C1–H3": 1.18, "C1–C4": 1.53, "C4–C7": 1.54, "C7–C10": 1.53, "C1–C13": 1.54, "C10–C13": 1.53}, "bader_charge_e": -0.32, "bader_charges_e": {"C1": -0.05, "C4": -0.23, "C7": 0.04, "C10": 0.03, "C13": 0.05}, "work_function_eV": {"clean": 4.45, "with_it": 3.68}, "d_band_centre_of_the_bonded_atoms_when_clean_eV": -0.15, "largest_move_of_a_slab_atom_Å": 0.17, "wavenumbers_cm-1": "792i 51 52 89 114 211 234 322 347 541 624 729 809 844 860 883 895 909 987 1011 1040 1091 1118 1145 1183 1218 1225 1248 1274 1296 1303 1421 1430 1441 1485 1565 2074 2716 2906 2910 2941 2950 2987 2999 3002", "structure_Å": "C1 0.00 0.00 2.65; H2 -0.38 -0.93 3.10; H3 -0.89 0.30 1.93; C4 1.39 -0.18 2.03; H5 1.73 0.19 0.69; H6 1.80 -1.21 2.19; C7 2.30 0.90 2.66; H8 3.08 1.25 1.96; H9 2.80 0.47 3.54; C10 1.31 1.99 3.08; H11 1.01 2.57 2.18; H12 1.73 2.69 3.81; C13 0.12 1.20 3.61; H14 0.33 0.82 4.62; H15 -0.81 1.79 3.66; Mo(s) -0.07 0.05 0.16; Mo(s) 1.97 -1.83 0.03"}}, "notes": ["In RPBE the reactant lies above the free molecule at this structure, so that method's rates here mean little.", "No barrier was sought between the gas and its adsorbed state."], "run_times": ["a search for a fragment's poses with the learned potential PET-MAD (81 atoms): 680 s on 16 vCPUs (Intel Xeon).", "a search for a step's saddles with the learned potential PET-MAD (81 atoms): 1,106 s on 16 vCPUs (AMD EPYC).", "rev-vdW-DF2 search for a saddle and its ends in our DFT code, with the learned potential PET-MAD choosing the steps, 2 runs (81 atoms): 762 to 3,341 s each on 16 vCPUs (AMD EPYC, Intel Xeon).", "rev-vdW-DF2 relaxation of a slab in our DFT code (66 atoms): 29 s on 16 vCPUs (AMD EPYC).", "rev-vdW-DF2 single point on a slab in our DFT code, with a search for lower electronic states, 3 runs (66 to 81 atoms): 27 to 384 s each on 16 vCPUs (AMD EPYC).", "r²SCAN+rVV10 single point on a slab in our DFT code, with a search for lower electronic states, 2 runs (66 to 81 atoms): 185 to 360 s each on 16 vCPUs (AMD EPYC, Intel Xeon).", "optB88-vdW single point on a slab in our DFT code, with a search for lower electronic states, 2 runs (66 to 81 atoms): 40 to 51 s each on 16 vCPUs (AMD EPYC).", "RPBE single point on a slab in our DFT code, with a search for lower electronic states, 2 runs (66 to 81 atoms): 35 to 109 s each on 16 vCPUs (AMD EPYC, Intel Xeon).", "searches for saddles and their ends with a learned potential, and not DFT (81 atoms): 29 s on one shared H100.", "rev-vdW-DF2 force constants of an adsorbate by finite differences in our DFT code, 3 runs (81 atoms): 521 to 1,754 s each on 16 vCPUs (AMD EPYC, Intel Xeon)."]}